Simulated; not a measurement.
{"formula": "MgZnSe2", "space_group": "P-4m2", "property": "a dopant's or impurity's charge states, levels and formation energy", "of": {"defect": "Ta on Mg's site"}, "series": ["Guests on Mg's site in MgZnSe2 (P-4m2)", "Ta on Mg's site in different crystals"], "results": {"r²SCAN+rVV10": {"method": {"name": "r²SCAN+rVV10 supercell at one k-point, searched from several starting structures in PBEsol, corrected for its size, and set against HSE06's band edges, with the energies of the states that are stable or nearly so from a larger supercell of 96 atoms", "program": "VASP 6.6.1 for the supercells and the alignment of the band edges, and our DFT code for the host's permittivities, gap in HSE06 and competing phases, with our own scripts for the search, the relaxations and the size correction", "known_error": "As it's run here, against 33 measured levels of 4d and 5d metals on a site (21 in Si or Ge), this method was 0.18 eV off on average, or 14% of the gap (35% at worst), and mostly too high, where guessing mid-gap is 26% off. Any that it didn't find in the gap (5) count as at its edge. That passed our mark. The tests of the method as it's run here weren't blind: the calculation, and our rules for which values count, were refined after results on those cases had been seen, though nothing was fitted to them. Formation energies were checked only for 8 interstitial 3d metals in Si, and were 0.43 eV (16%) from measured ones on average, and mostly too low.", "formation_energies": "They are VASP's, all lowered by 0.02 eV, which is our DFT code's difference from it on single points at a charge of +1, each with its own elements. That is because VASP's PAW files here are lighter."}, "values": {"host_band_gap_in_HSE06_eV": 2.94, "stable_charges": [3, 2, 1, 0, -1], "transition_levels": [{"charges": "+3/+2", "above_valence_band_eV": 0.64, "below_conduction_band_eV": 2.3}, {"charges": "+2/+1", "above_valence_band_eV": 1.3, "below_conduction_band_eV": 1.65}, {"charges": "+1/0", "above_valence_band_eV": 2.78, "below_conduction_band_eV": 0.16}, {"charges": "0/-1", "above_valence_band_eV": 2.92, "below_conduction_band_eV": 0.03}], "formation_energy_with_fermi_level_at_valence_band_top_eV": {"+3": -1.42, "+2": -0.78, "+1": 0.52, "0": 3.3, "-1": 6.22, "-2": 9.61}, "formation_energy_with_fermi_level_in_mid_gap_eV": 1.99, "growth_for_these_energies": {"favours_the_defect": "most", "chemical_potentials_from_elements_at_0_K_eV": {"Ta": -0.11, "Mg": -1.5}, "in_equilibrium_with": ["the phases into which the crystal would decompose, in its place", "solid Ta₆Zn₇ from the Materials Project", "solid ZnSe from the Materials Project", "solid MgTa₄Se₈ (structure by analogy)", "solid MgSe from the Materials Project"]}, "unpaired_electrons": {"+3": 0, "+2": 1, "+1": 2, "0": 3, "-1": 2}, "capture_of_a_carrier": {"charge_before": 2, "captures": "electron", "zero_phonon_line_eV": 1.64, "relaxation_energy_eV": 0.31, "mean_phonon_energy_meV": 27, "huang_rhys_factor": 11.6, "classical_barrier_to_nonradiative_capture_eV": 1.42, "emission_peak_if_radiative_eV": 1.33, "emission_width_at_300_K_eV": 0.31}}, "bader_charges": {"method": "Bader's partition of r²SCAN+rVV10's density in our DFT code, on VASP's structures and spins, in units of e. They are usually much smaller than formal charges.", "by_the_cell's_charge": {"+3": {"guest": 1.93, "atom_that_it_replaces": 1.65, "nearest_neighbours": [{"element": "Se", "count": 4, "mean_charge": -0.95, "in_the_perfect_crystal": -1.25}]}, "+2": {"guest": 1.74, "atom_that_it_replaces": 1.65, "nearest_neighbours": [{"element": "Se", "count": 4, "mean_charge": -1.01, "in_the_perfect_crystal": -1.25}]}, "+1": {"guest": 1.51, "atom_that_it_replaces": 1.65, "nearest_neighbours": [{"element": "Se", "count": 4, "mean_charge": -1.07, "in_the_perfect_crystal": -1.25}]}, "0": {"guest": 1.25, "atom_that_it_replaces": 1.65, "nearest_neighbours": [{"element": "Se", "count": 4, "mean_charge": -1.12, "in_the_perfect_crystal": -1.25}]}, "−1": {"guest": 1.32, "atom_that_it_replaces": 1.65, "nearest_neighbours": [{"element": "Zn", "count": 1, "mean_charge": 0.18, "in_the_perfect_crystal": 0.85}, {"element": "Se", "count": 4, "mean_charge": -1.12, "in_the_perfect_crystal": -1.25}]}}}, "second_code": {"method": "Our DFT code repeated the stable states in r²SCAN+rVV10 as single points on VASP's structures and spins, with its own PAW files and its own energies of the elements. It then searched each for a lower electronic state, with the spin free and the atoms held. The structures, the band edges, any change in a larger supercell and any hydrogen-like estimate are taken from the first calculation, so those aren't checked.", "levels_above_valence_band": {"(+3/+2)": {"VASP_eV": 0.64, "dft_eV": 0.64, "difference_as_percent_of_the_gap": -0.2}, "(+2/+1)": {"VASP_eV": 1.3, "dft_eV": 1.3, "difference_as_percent_of_the_gap": 0.1}, "(+1/0)": {"VASP_eV": 2.78, "dft_eV": 2.79, "difference_as_percent_of_the_gap": 0.2}, "(0/−1)": {"VASP_eV": 2.92, "dft_eV": 2.92, "difference_as_percent_of_the_gap": 0.1}}, "formation_energy_from_the_elements_in_mid_gap": {"VASP_eV": 3.4, "dft_eV": 3.38, "difference_as_percent": -0.6}, "search_by_charge": {"+3": "It found no state more than 0.05 eV lower.", "+2": "It found no state more than 0.05 eV lower.", "+1": "It found no state more than 0.05 eV lower.", "0": "It found no state more than 0.05 eV lower.", "−1": "It found no state more than 0.05 eV lower."}}, "g0w0": {"method": "Our DFT code ran G₀W₀ from r²SCAN, without spin–orbit coupling, on the host's own cell, with a k-mesh of 4×4×3, and on the defect's closed shells, with the supercell's 48 sites and one k-point. A closed shell's quasiparticle gives the level with the atoms held, and our own code corrects that for the cell's size, taking its charge as a point. VASP's energy of the relaxation that follows is added where an electron leaves, and subtracted where one arrives. A level that takes several electrons at once is the mean of its steps. These levels weren't converged in the cell's size or checked against measurements, and a d or f level can depend strongly on the functional from which G₀W₀ starts.", "host's_gap_eV": 3.52, "levels": {"(+3/+2)": {"r²SCAN+rVV10's_level_as_percent_of_HSE06's_gap": 22, "G₀W₀'s_level_above_its_valence_band_eV": 0.99, "as_percent_of_its_gap": 28, "steps": [{"from_charge": 3, "to_charge": 2, "G₀W₀'s_level_with_the_atoms_held_eV": 1.31, "r²SCAN+rVV10's_relaxation_energy_eV": 0.31, "change_in_a_larger_supercell_eV": -0.01}]}}}}, "HSE06": {"method": {"name": "HSE06 supercell at one k-point, with the atoms relaxed from where r²SCAN+rVV10 left them after a search in PBEsol, and also from where the other hybrid did, and corrected for its size, with r²SCAN+rVV10's changes of energy in a larger supercell of 96 atoms", "program": "Our DFT code, after the semilocal runs in VASP 6.6.1, with our own scripts for the search, the relaxations and the size correction", "known_error": "As it's run here, against 33 measured levels of 4d and 5d metals on a site (21 in Si or Ge), this method was 0.12 eV off on average, or 10% of the gap (32% at worst), and mostly too high, where guessing mid-gap is 26% off. Any that it didn't find in the gap (6) count as at its edge. That passed our mark. The tests of the method as it's run here weren't blind: the calculation, and our rules for which values count, were refined after results on those cases had been seen, though nothing was fitted to them."}, "values": {"host_band_gap_eV": 2.94, "stable_charges": [3, 2, 1, 0], "transition_levels": [{"charges": "+3/+2", "above_valence_band_eV": 0.55, "below_conduction_band_eV": 2.39}, {"charges": "+2/+1", "above_valence_band_eV": 1.27, "below_conduction_band_eV": 1.67}, {"charges": "+1/0", "above_valence_band_eV": 2.79, "below_conduction_band_eV": 0.15}], "capture_of_a_carrier": {"charge_before": 2, "captures": "electron", "zero_phonon_line_eV": 1.67, "relaxation_energy_eV": 0.33, "mean_phonon_energy_meV": 27, "huang_rhys_factor": 12.1, "classical_barrier_to_nonradiative_capture_eV": 1.38, "emission_peak_if_radiative_eV": 1.34, "emission_width_at_300_K_eV": 0.32}}}, "DD-RSH-CAM": {"method": {"name": "DD-RSH-CAM supercell at one k-point, with the atoms relaxed from where r²SCAN+rVV10 left them after a search in PBEsol, and corrected for its size, with r²SCAN+rVV10's changes of energy in a larger supercell of 96 atoms", "program": "Our DFT code, after the semilocal runs in VASP 6.6.1, with our own scripts for the search, the relaxations and the size correction", "known_error": "As it's run here, against 31 measured levels of 4d and 5d metals on a site (21 in Si or Ge), this method was 0.17 eV off on average, or 13% of the gap (32% at worst), and mostly too high, where guessing mid-gap is 25% off. Any that it didn't find in the gap (6) count as at its edge. That passed our mark. It gave no value for 2 more. The tests of the method as it's run here weren't blind: the calculation, and our rules for which values count, were refined after results on those cases had been seen, though nothing was fitted to them."}, "values": {"host_band_gap_eV": 3.75, "stable_charges": [3, 2, 1, 0, -1], "transition_levels": [{"charges": "+3/+2", "above_valence_band_eV": 0.79, "below_conduction_band_eV": 2.96}, {"charges": "+2/+1", "above_valence_band_eV": 1.52, "below_conduction_band_eV": 2.24}, {"charges": "+1/0", "above_valence_band_eV": 3.23, "below_conduction_band_eV": 0.52}, {"charges": "0/-1", "above_valence_band_eV": 3.73, "below_conduction_band_eV": 0.02}], "capture_of_a_carrier": {"charge_before": 2, "captures": "electron", "zero_phonon_line_eV": 2.24, "relaxation_energy_eV": 0.38, "mean_phonon_energy_meV": 28, "huang_rhys_factor": 13.5, "classical_barrier_to_nonradiative_capture_eV": 2.31, "emission_peak_if_radiative_eV": 1.86, "emission_width_at_300_K_eV": 0.34}}}}, "agreement": "The functionals r²SCAN+rVV10, HSE06 and DD-RSH-CAM agree that this defect can turn positive (a donor level), but not on whether it can also turn negative (an acceptor level): in r²SCAN+rVV10 and DD-RSH-CAM it is stable at a charge of +3, +2, +1, 0 and −1; in HSE06 at +3, +2, +1 and 0. A level counts here however deep it is, and needn't dope the crystal. Of the levels that can be compared, (+1/0) differs most: r²SCAN+rVV10, HSE06 and DD-RSH-CAM put it 95%, 95% and 86% of the way up their gaps, and differ by 9% of the gap. These results aren't independent: the hybrids start from r²SCAN+rVV10's structures and spins, or from each other's, and try no other charge, and r²SCAN+rVV10 takes HSE06's band edges.", "formation_energy_from_the_elements_in_mid_gap": {"about": "The guest comes from its element at 0 K, and any atom that it replaces returns to its own, so no compound limits their chemical potentials. The Fermi level is in the middle of HSE06's gap, and each method has its own lowest charge there. The elements have r²SCAN's structures and magnetic orders in each method, but for weak moments and moves worth under 0.05 eV, and any change that r²SCAN found in a larger supercell is added in each. Unless it's noted otherwise, the r²SCAN and rev-vdW-DF2 values are VASP's, shifted by our DFT code's difference from it on single points in r²SCAN. The HSE06 value comes from the same code and supercells as its levels, with no dispersion forces. The rev-vdW-DF2 value comes from single points in VASP on r²SCAN's structures and spins, at each charge within 0.5 eV of the lowest in r²SCAN. HSE06's and rev-vdW-DF2's formation energies haven't been checked against measurements. The charge in mid-gap is +1 in r²SCAN+rVV10, +1 in HSE06, +2 in rev-vdW-DF2. HSE06's value rests on elemental Ta, and a hybrid is poorly suited to a metal with partly filled d bands.", "r²SCAN+rVV10": {"program": "VASP, shifted towards our DFT code", "charge": 1, "energy_eV": 3.38}, "HSE06": {"program": "our DFT code", "charge": 1, "energy_eV": 3.16, "by_charge_with_fermi_level_at_valence_band_top_eV": {"+3": -0.13, "+2": 0.42, "+1": 1.69, "0": 4.48}}, "rev-vdW-DF2": {"program": "VASP, shifted towards our DFT code", "charge": 2, "energy_eV": 3.58}, "agreement": {"on_the_sign": "they agree", "spread_eV": 0.42, "spread_as_percent_of_the_mean_size": 12}}, "explaining_quantities": {"about": "These are for the first supercell, and the charges that came out stable, except those whose energy is only an estimate. Each functional relaxes from the last one's structure, and stops once it's predicted to gain under 8 meV more (16 in r²SCAN, after its first step), so distances may be a few hundredths of an Å off its own minimum, or still the last one's. One k-point can split bonds that should be equal, by as much as 6% for a soft centre in a narrow gap, and so a splitting of that size doesn't show a real distortion. A guest's move off its site may be false too. Orbitals are Kohn–Sham ones at the supercell's one k-point, which misses the band edges, and count from that functional's own valence-band top with no correction for the cell's charge, so they aren't transition levels. The nearest atoms needn't all be bonded.", "host_band_edges_on_r²SCAN+rVV10's_structure_with_the_mean_potentials_aligned": {"r²SCAN+rVV10": {"valence_band_top_eV": 0.0, "conduction_band_bottom_eV": 2.42}, "HSE06": {"valence_band_top_eV": -0.35, "conduction_band_bottom_eV": 2.6}}, "host_static_permittivity_in_r²SCAN_principal_values": [7.8, 8.1, 8.1], "r²SCAN+rVV10": {"moments_and_shares": "within VASP's atomic spheres", "nearest_atoms_of_the_replaced_atom_Å": {"Se": [2.55, 2.55, 2.55, 2.55]}, "by_charge": {"+3": {"nearest_atoms_Å": {"Se": [2.42, 2.42, 2.43, 2.43]}, "guest_off_its_site_Å": 0.01, "largest_move_of_a_host_atom_Å": 0.23, "the_cell's_moment_μB": 0, "highest_filled_orbital": {"eV": -0.35, "percent_on_the_guest": 0}, "lowest_empty_orbital": {"eV": 1.43, "percent_on_the_guest": 70}}, "+2": {"nearest_atoms_Å": {"Se": [2.47, 2.47, 2.47, 2.48]}, "guest_off_its_site_Å": 0.0, "largest_move_of_a_host_atom_Å": 0.15, "the_cell's_moment_μB": 1, "moment_on_the_guest_μB": 0.68, "highest_filled_orbital": {"eV": 0.98, "percent_on_the_guest": 68}, "lowest_empty_orbital": {"eV": 1.58, "percent_on_the_guest": 73}}, "+1": {"nearest_atoms_Å": {"Se": [2.53, 2.53, 2.53, 2.53]}, "guest_off_its_site_Å": 0.01, "largest_move_of_a_host_atom_Å": 0.07, "the_cell's_moment_μB": 2, "moment_on_the_guest_μB": 1.29, "highest_filled_orbital": {"eV": 1.44, "percent_on_the_guest": 74}, "lowest_empty_orbital": {"eV": 2.7, "percent_on_the_guest": 60}}, "0": {"nearest_atoms_Å": {"Se": [2.56, 2.56, 2.57, 2.57]}, "guest_off_its_site_Å": 0.06, "largest_move_of_a_host_atom_Å": 0.12, "the_cell's_moment_μB": 3, "moment_on_the_guest_μB": 1.66, "highest_filled_orbital": {"eV": 2.57, "percent_on_the_guest": 65}, "lowest_empty_orbital": {"eV": 3.05, "percent_on_the_guest": 57}}, "-1": {"nearest_atoms_Å": {"Se": [2.53, 2.57, 2.57, 2.69], "Zn": [2.64]}, "guest_off_its_site_Å": 0.39, "largest_move_of_a_host_atom_Å": 1.46, "the_cell's_moment_μB": 2, "moment_on_the_guest_μB": 1.24, "highest_filled_orbital": {"eV": 1.98, "percent_on_the_guest": 73}, "lowest_empty_orbital": {"eV": 2.84, "percent_on_the_guest": 65}}}}, "HSE06": {"moments_and_shares": "Hirshfeld's and Voronoi's, in our DFT code", "nearest_atoms_of_the_replaced_atom_Å": {"Se": [2.54, 2.54, 2.54, 2.54]}, "by_charge": {"+3": {"nearest_atoms_Å": {"Se": [2.4, 2.4, 2.41, 2.41]}, "guest_off_its_site_Å": 0.01, "largest_move_of_a_host_atom_Å": 0.24, "the_cell's_moment_μB": 0, "highest_filled_orbital": {"eV": -0.38, "percent_on_the_guest": 0}, "lowest_empty_orbital": {"eV": 2.05, "percent_on_the_guest": 54}}, "+2": {"no_atom_moved_in_this_functional": true, "nearest_atoms_Å": {"Se": [2.47, 2.47, 2.47, 2.47]}, "guest_off_its_site_Å": 0.0, "largest_move_of_a_host_atom_Å": 0.15, "the_cell's_moment_μB": 1, "moment_on_the_guest_μB": 0.77, "highest_filled_orbital": {"eV": 0.9, "percent_on_the_guest": 54}, "lowest_empty_orbital": {"eV": 2.26, "percent_on_the_guest": 58}}, "+1": {"no_atom_moved_in_this_functional": true, "nearest_atoms_Å": {"Se": [2.52, 2.53, 2.53, 2.53]}, "guest_off_its_site_Å": 0.01, "largest_move_of_a_host_atom_Å": 0.07, "the_cell's_moment_μB": 2, "moment_on_the_guest_μB": 1.52, "highest_filled_orbital": {"eV": 1.4, "percent_on_the_guest": 59}, "lowest_empty_orbital": {"eV": 3.32, "percent_on_the_guest": 41}}, "0": {"no_atom_moved_in_this_functional": true, "nearest_atoms_Å": {"Se": [2.56, 2.56, 2.57, 2.57]}, "guest_off_its_site_Å": 0.06, "largest_move_of_a_host_atom_Å": 0.12, "the_cell's_moment_μB": 3, "moment_on_the_guest_μB": 2.09, "highest_filled_orbital": {"eV": 2.68, "percent_on_the_guest": 51}, "lowest_empty_orbital": {"eV": 3.69, "percent_on_the_guest": 39}}}}, "DD-RSH-CAM": {"moments_and_shares": "Hirshfeld's and Voronoi's, in our DFT code", "nearest_atoms_of_the_replaced_atom_Å": {"Se": [2.54, 2.54, 2.54, 2.54]}, "by_charge": {"+3": {"nearest_atoms_Å": {"Se": [2.4, 2.4, 2.41, 2.41]}, "guest_off_its_site_Å": 0.01, "largest_move_of_a_host_atom_Å": 0.23, "the_cell's_moment_μB": 0, "highest_filled_orbital": {"eV": -0.4, "percent_on_the_guest": 0}, "lowest_empty_orbital": {"eV": 2.71, "percent_on_the_guest": 53}}, "+2": {"no_atom_moved_in_this_functional": true, "nearest_atoms_Å": {"Se": [2.46, 2.46, 2.46, 2.47]}, "guest_off_its_site_Å": 0.0, "largest_move_of_a_host_atom_Å": 0.15, "the_cell's_moment_μB": 1, "moment_on_the_guest_μB": 0.79, "highest_filled_orbital": {"eV": 0.79, "percent_on_the_guest": 51}, "lowest_empty_orbital": {"eV": 2.93, "percent_on_the_guest": 57}}, "+1": {"nearest_atoms_Å": {"Se": [2.54, 2.54, 2.54, 2.54]}, "guest_off_its_site_Å": 0.01, "largest_move_of_a_host_atom_Å": 0.07, "the_cell's_moment_μB": 2, "moment_on_the_guest_μB": 1.57, "highest_filled_orbital": {"eV": 1.2, "percent_on_the_guest": 58}, "lowest_empty_orbital": {"eV": 4.06, "percent_on_the_guest": 42}}, "0": {"nearest_atoms_Å": {"Se": [2.58, 2.59, 2.59, 2.6]}, "guest_off_its_site_Å": 0.07, "largest_move_of_a_host_atom_Å": 0.15, "the_cell's_moment_μB": 3, "moment_on_the_guest_μB": 2.19, "highest_filled_orbital": {"eV": 2.73, "percent_on_the_guest": 54}, "lowest_empty_orbital": {"eV": 4.45, "percent_on_the_guest": 40}}, "-1": {"nearest_atoms_Å": {"Se": [2.55, 2.57, 2.58, 2.68], "Zn": [2.69]}, "guest_off_its_site_Å": 0.37, "largest_move_of_a_host_atom_Å": 1.4, "the_cell's_moment_μB": 2, "moment_on_the_guest_μB": 1.56, "highest_filled_orbital": {"eV": 2.23, "percent_on_the_guest": 17}, "lowest_empty_orbital": {"eV": 4.24, "percent_on_the_guest": 45}}}}}, "structure": {"host": {"relaxed_in": "r²SCAN+rVV10", "relaxed_by": "our DFT code", "cell": {"a": 4.081, "c": 5.816}, "sites": [["Mg", "1a", 0, 0, 0], ["Zn", "1c", 0.5, 0.5, 0.5], ["Se", "2g", 0, 0.5, 0.2628]], "starting_structure": "an ordered model of a disordered alloy, made by putting other elements into a structure from the Materials Project or the Crystallography Open Database and relaxing it with the learned potential PET-OMat"}, "defect_in_r²SCAN+rVV10": {"supercell_vectors_Å": [[-4.081, -8.161, -5.816], [4.081, -8.161, 5.816], [-8.161, 4.081, 5.816]], "the_16_nearest_atoms_from_the_guest_by_charge_Å": {"+3": [["Se", 1.93, 0.01, -1.46], ["Se", -1.92, 0.0, -1.47], ["Se", 0.01, -1.94, 1.45], ["Se", -0.01, 1.94, 1.47], ["Mg", -4.12, 0.02, 0.06], ["Mg", 4.14, 0.0, 0.07], ["Mg", -0.01, -4.15, -0.08], ["Mg", 0.0, 4.15, -0.05], ["Zn", 2.0, -2.22, -2.99], ["Zn", -2.23, -2.02, 2.97], ["Zn", 2.23, 2.0, 2.99], ["Zn", 2.24, -2.0, 2.98], ["Zn", -2.22, 2.02, 3.01], ["Zn", -2.01, 2.24, -3.02], ["Zn", 2.04, 2.26, -2.99], ["Zn", -2.02, -2.23, -3.03]], "+2": [["Se", -1.94, 0.0, -1.53], ["Se", 1.95, 0.01, -1.53], ["Se", 0.0, -1.96, 1.51], ["Se", -0.01, 1.96, 1.52], ["Mg", -4.09, 0.01, 0.03], ["Mg", 4.09, 0.0, 0.04], ["Mg", -0.01, -4.11, -0.05], ["Mg", 0.0, 4.11, -0.03], ["Zn", 2.01, -2.14, -2.96], ["Zn", 2.15, 2.01, 2.95], ["Zn", 2.16, -2.0, 2.96], ["Zn", -2.16, -2.03, 2.94], ["Zn", -2.16, 2.02, 2.97], ["Zn", -2.02, 2.17, -2.97], ["Zn", 2.03, 2.18, -2.95], ["Zn", -2.02, -2.16, -2.99]], "+1": [["Se", 0.0, -2.02, 1.52], ["Se", 2.01, 0.0, -1.53], ["Se", -2.01, 0.0, -1.53], ["Se", -0.01, 2.02, 1.52], ["Mg", 4.09, 0.0, 0.02], ["Mg", -4.09, 0.0, 0.01], ["Mg", -0.01, -4.1, -0.03], ["Mg", 0.0, 4.11, -0.03], ["Zn", 2.09, 2.03, 2.93], ["Zn", 2.09, -2.03, 2.93], ["Zn", -2.1, -2.03, 2.93], ["Zn", 2.02, -2.09, -2.94], ["Zn", -2.02, 2.09, -2.94], ["Zn", -2.09, 2.03, 2.94], ["Zn", 2.03, 2.1, -2.94], ["Zn", -2.03, -2.1, -2.95]], "0": [["Se", -1.97, -0.02, -1.64], ["Se", 0.09, -1.99, 1.61], ["Se", 0.09, 1.99, 1.63], ["Se", 2.02, -0.02, -1.58], ["Mg", -3.97, -0.02, -0.01], ["Mg", 0.07, 3.99, 0.01], ["Mg", 0.05, -4.01, 0.01], ["Mg", 4.04, -0.01, 0.02], ["Zn", -1.99, 2.03, 2.97], ["Zn", -2.0, -2.05, 2.96], ["Zn", -1.98, 2.06, -2.97], ["Zn", -1.98, -2.1, -2.98], ["Zn", 2.08, 2.04, -2.95], ["Zn", 2.09, -2.07, -2.97], ["Zn", 2.14, 2.04, 3.0], ["Zn", 2.13, -2.05, 3.0]], "-1": [["Se", -2.08, -0.48, -1.35], ["Se", 2.2, -0.24, -1.31], ["Se", 0.19, 1.76, 1.87], ["Zn", -0.69, 1.78, -1.82], ["Se", 0.13, -2.13, 1.63], ["Mg", 0.1, 3.6, 0.11], ["Zn", 2.29, 1.79, -2.76], ["Mg", -4.01, -0.31, 0.27], ["Zn", -1.88, 1.76, 3.19], ["Zn", -1.91, -2.48, -2.73], ["Zn", 2.22, -2.32, -2.66], ["Mg", 4.24, -0.25, 0.24], ["Zn", 2.26, 1.72, 3.21], ["Zn", -1.84, -2.31, 3.13], ["Zn", 2.14, -2.23, 3.09], ["Mg", 0.15, -4.38, 0.33]]}}}, "notes": {"on all the methods": ["Charges from +3 to −3 were calculated, in a supercell of 48 atoms whose images lie 10.8 Å apart. There, at one mean-value k-point, away from Γ, VASP relaxed 83 defect structures with PBEsol, and then, with r²SCAN+rVV10, the best at each charge that the defect held. A relaxation stops, often at its first step in the second functional, once it is predicted to gain under 4 meV more in the first or 8 meV in the second (16 after its first step), and that gain is counted. One that runs out of steps may have up to 50 meV left. The size correction (after Kumagai and Oba) uses a static permittivity of 7.8 to 8.1 by axis. Of the structures in PBEsol, 40 began from random distortions, at charges of +3, +2, +1, 0, −1 and −2. Where PBEsol left other forms near the best there, the lowest few were relaxed in r²SCAN+rVV10 too. Last, six in PBEsol began from the best structure of a nearby charge. That stage, with its finds carried to nearby charges, lowered the first supercell's own state by 0.15 eV at −2. Since the first supercell's size can decide between close structures, three more of them, at charges of 0 and −1, were relaxed in r²SCAN+rVV10 in a larger one too. No clearly lower state came of that.", "Only the nearest neighbours are listed, so longer bonds may be left out.", "Every value leaves out spin–orbit coupling, which in r²SCAN+rVV10 narrows the host's gap by 0.12 eV (5%). It is strong in the 5d shell of Ta, so any level or spin that involves that shell is less sure.", "The host was relaxed with its symmetry kept. On a coarser k-mesh that both codes took, VASP's gap with the supercell's PAW files differs from our DFT code's in HSE06 by −0.015 eV (−0.5%), and in DD-RSH-CAM by −0.023 eV (−0.6%).", "DD-RSH-CAM's share of exact exchange comes from the electronic permittivity in r²SCAN, and wasn't made self-consistent. Fitted to the screening in the random-phase approximation on r²SCAN's bands, its inverse range is 1.19 Å⁻¹.", "The search can still miss a lower structure. In 91 settled defects of a random sample, twelve further random starting structures at each charge that they held lowered the least energy at some Fermi level by over 0.1 eV in 11, in r²SCAN's first supercell. The median of those falls was 0.4 eV (17% of the gap), and the largest 1.9 eV. Counting unstable charges too, 27 of 424 states fell by over 0.1 eV. This record's values include no such further random structures.", "At a charge of −2, the stage with random starts replaced the search's earlier state, for a gain of under 0.5 eV. That earlier state didn't go on to any larger supercell or hybrid, where it could be the lower. ", "To scale any error here, 0.1 eV is 3.4% of this crystal's gap in HSE06. The tests and other runs of ours that the methods' notes cite mostly used earlier builds of the programs."], "on r²SCAN+rVV10": ["Aligned by the mean electrostatic potential, HSE06's valence-band top lies 0.35 eV below r²SCAN+rVV10's, and its conduction-band bottom 0.18 eV above r²SCAN+rVV10's, whose gap is 2.42 eV with the supercell's settings. Unless it is said below, a deep level stays put while those edges move, so its depth changes by that edge's shift.", "With r²SCAN+rVV10, VASP also relaxed the states that are stable or nearly so in a larger supercell, of 96 atoms whose images lie 14.2 Å apart, and corrected them likewise. That changed their energies by −0.02 eV at +3, −0.03 eV at +2, −0.01 eV at +1, −0.02 eV at 0, +0.05 eV at −1 and +0.29 eV at −2. The results include those changes, while the structures and the relaxation that follows a capture are the first cell's. Any other charge takes the change of the nearest one that was repeated. Counting from the valence-band top, the first cell alone gave (+3/+2) at 0.66 eV; (+2/+1) at 1.27 eV; (+1/0) at 2.79 eV; (0/−1) at 2.84 eV.", "At a charge of +3, it has 4 Se at 2.42 Å, where Mg had 4 Se at 2.55 Å. At a charge of +2, with one unpaired electron and 86% of the atoms' spin on one Ta, it has 4 Se at 2.47 Å, where Mg had 4 Se at 2.55 Å. At a charge of +1, with two unpaired electrons and 89% of the atoms' spin on one Ta, it has 4 Se at 2.53 Å, where Mg had 4 Se at 2.55 Å. At a charge of 0, with three unpaired electrons and 85% of the atoms' spin on one Ta, it has 4 Se at 2.57 Å, where Mg had 4 Se at 2.55 Å. At a charge of −1, with two unpaired electrons and 90% of the atoms' spin on one Ta, it has 4 Se at 2.53 to 2.69 Å and 1 Zn at 2.64 Å, where Mg had 4 Se at 2.55 Å, and lies 0.4 Å off the site, and one Zn atom has moved 1.5 Å towards the defect's site.", "These energies put the crystal 29 meV per atom above its competing phases of other formulas, which is within the functional's error, so it is taken as level with them, which narrows the chemical potentials' range or fixes them.", "At a charge of +2 the defect can capture an electron from the conduction-band bottom, which frees 1.64 eV. The atoms then move, by 2.2 amu^½ Å in mass-weighted distance, and give 0.31 eV to phonons, so the emission peaks at 1.33 eV. Of that relaxation, 0.11 eV is the correction for the cell's size, mostly for the ions' polarisation beyond it. The motion and its forces are only those within the cell. By the forces that set off that motion, the phonons' mean energy is 27 meV, and so the Huang–Rhys factor is 12. That makes the band 0.22 eV wide at half its height in the cold, and 0.31 eV at 300 K. The two states' parabolas cross 1.4 eV up, which is the classical barrier to capture without light. Any error in HSE06's gap passes into these energies. Stiff modes rule the phonons' mean energy, so the Huang–Rhys factor is a lower bound. This isn't the light of a transition within Ta's own d or f shells, which wasn't calculated. In our tests of an earlier version of this method in GaN, emission peaks were 0.15 to 0.9 eV too low, or 4 to 26% of its gap.", "Where Ta has a partly filled d or f shell, its levels are less sure, since r²SCAN misplaces such a shell.", "With the Fermi level at the valence-band top, the formation energy is 13.40 eV at a charge of −3. By these runs that charge is never stable, and in a larger cell the defect may not keep it.", "With the Fermi level less than 0.47 eV above the valence-band top its energy is below zero, so it would form until it had pushed the Fermi level back.", "At a charge of −2, where it isn't stable, the last carriers may be the band's own, which only so small a cell holds near the defect. The size correction reaches 2.0 eV in the first supercell, so the energy at a charge of +3 is less sure. The level (0/−1) lies inside r²SCAN's own conduction band, and would leave the gap if it moved with that edge to HSE06's. The level (0/−1) lies so near the conduction-band bottom that the charge −1 may not be stable. The charge 0 is stable by only 0.07 eV, which is within this method's error, so it may not be stable at all. HSE06 often makes so wide a gap too narrow, by a few tenths of an eV or, in the widest, by over 2 eV, so levels may lie further from one edge or both than is given, and one just inside the true gap may be missed. The edges' error also passes into the formation energies of charged states, and of those with a shallow or localised carrier.", "The chemical potentials rest on energies at 0 K in r²SCAN+rVV10, by our DFT code, of the elements, the host and any competing phases, each relaxed within its symmetry and searched for lower magnetic states in small cells. Those phases were picked from lists of known and predicted crystals by earlier calculations and learned potentials' estimates, so one may have been missed. Unmeasured cells that seem to be only the host with a little of the guest weren't counted.", "The potentials depend on a compound of which our lists have no measured structure. If it isn't really so stable, the defect would usually cost less."], "on HSE06": ["Our DFT code then relaxed the perfect cell and ten of the defect's structures in HSE06, on the same lattice but without dispersion forces. The perfect cell's atoms moved by up to 0.01 Å, which gained 0.00 eV, and the defect's structures were given the same moves beforehand. The valence-band top and the gap of 2.94 eV are HSE06's by our DFT code for the crystal's own cell, whose atoms were relaxed likewise, but on a k-mesh and with its symmetry kept. That hardly changed the gap.", "At each structure's end our DFT code searched for a lower electronic state, with the net spin free. The atoms were held in that search, so it can miss a state that is lower only once they have moved. For the states that count it found none more than 0.03 eV lower.", "At a charge of −2 the defect was also relaxed from the structure and spin that it has in DD-RSH-CAM, which gave no clearly lower state that it holds tightly.", "With r²SCAN+rVV10, VASP also relaxed the states that are stable or nearly so in a larger supercell, of 96 atoms whose images lie 14.2 Å apart, and corrected them likewise. That changed their energies by −0.02 eV at +3, −0.03 eV at +2, −0.01 eV at +1, −0.02 eV at 0, +0.05 eV at −1 and +0.29 eV at −2. HSE06 wasn't run in that cell, and its energies at those charges are given the same changes. Any other charge takes the change of the nearest one that was repeated.", "As the Fermi level rises through the gap, the defect's charge goes from +3 to +2, then +1, then 0. (+3/+2) lies 0.55 eV above the valence-band top and 2.39 eV below the conduction-band bottom. (+2/+1) lies 1.27 eV above the valence-band top and 1.67 eV below the conduction-band bottom. (+1/0) lies 2.79 eV above the valence-band top and 0.15 eV below the conduction-band bottom. No negative state was found to be stable in the gap (though the crossing (0/−1) lies only 0.12 eV inside the conduction band).", "Counting from the valence-band top, the study from r²SCAN+rVV10's energies, in the same gap, has (+3/+2) at 0.64 eV; (+2/+1) at 1.30 eV; (+1/0) at 2.78 eV; (0/−1) at 2.92 eV.", "At a charge of +3, it has 4 Se at 2.40 Å, where Mg had 4 Se at 2.55 Å. At a charge of +2, with one unpaired electron and 78% of the atoms' spin on one Ta, it has 4 Se at 2.47 Å, where Mg had 4 Se at 2.55 Å. At a charge of +1, with two unpaired electrons and 76% of the atoms' spin on one Ta, it has 4 Se at 2.53 Å, where Mg had 4 Se at 2.55 Å. At a charge of 0, with three unpaired electrons and 70% of the atoms' spin on one Ta, it has 4 Se at 2.56 Å, where Mg had 4 Se at 2.55 Å.", "The defect's own relaxation in HSE06 gained 0.00 eV at +3, 0.00 eV at +2, 0.00 eV at +1, 0.00 eV at 0, 0.01 eV at −1, 0.01 eV at −2 and 0.01 eV at −3.", "At a charge of +2 the defect can capture an electron from the conduction-band bottom, which frees 1.67 eV. The atoms then move, by 2.2 amu^½ Å in mass-weighted distance, and give 0.33 eV to phonons, so the emission peaks at 1.34 eV. Of that relaxation, 0.11 eV is the correction for the cell's size, mostly for the ions' polarisation beyond it. The motion and its forces are only those within the cell. By the forces that set off that motion, the phonons' mean energy is 27 meV, and so the Huang–Rhys factor is 12. That makes the band 0.22 eV wide at half its height in the cold, and 0.32 eV at 300 K. The two states' parabolas cross 1.4 eV up, which is the classical barrier to capture without light. Any error in HSE06's gap passes into these energies. Stiff modes rule the phonons' mean energy, so the Huang–Rhys factor is a lower bound. This isn't the light of a transition within Ta's own d or f shells, which wasn't calculated. This hybrid's light, as it's calculated here, wasn't checked against measurement.", "Where Ta has a partly filled d or f shell, its levels are less sure, since its starting structures and spins come from semilocal functionals, and a hybrid too can misplace such a shell.", "HSE06 often makes so wide a gap too narrow, by a few tenths of an eV or, in the widest, by over 2 eV, so levels may lie further from one edge or both than is given, and one just inside the true gap may be missed."], "on DD-RSH-CAM": ["Our DFT code then relaxed the perfect cell and nine of the defect's structures in DD-RSH-CAM, on the same lattice but without dispersion forces. The perfect cell's atoms moved by up to 0.02 Å, which gained 0.04 eV, and the defect's structures were given the same moves beforehand. The valence-band top and the gap of 3.75 eV are DD-RSH-CAM's by our DFT code for the crystal's own cell, whose atoms were relaxed likewise, but on a k-mesh and with its symmetry kept. That widened the gap by 0.01 eV. DD-RSH-CAM's share of exact exchange falls from 100% at short range to 19% at long range, which is the inverse of the crystal's electronic permittivity, and is half way between at 0.4 Å.", "At each structure's end our DFT code searched for a lower electronic state, with the net spin free. The atoms were held in that search, so it can miss a state that is lower only once they have moved. For the states that count it found none more than 0.03 eV lower.", "With r²SCAN+rVV10, VASP also relaxed the states that are stable or nearly so in a larger supercell, of 96 atoms whose images lie 14.2 Å apart, and corrected them likewise. That changed their energies by −0.02 eV at +3, −0.03 eV at +2, −0.01 eV at +1, −0.02 eV at 0, +0.05 eV at −1 and +0.29 eV at −2. DD-RSH-CAM wasn't run in that cell, and its energies at those charges are given the same changes. Any other charge takes the change of the nearest one that was repeated.", "As the Fermi level rises through the gap, the defect's charge goes from +3 to +2, then +1, then 0, then −1. (+3/+2) lies 0.79 eV above the valence-band top and 2.96 eV below the conduction-band bottom. (+2/+1) lies 1.52 eV above the valence-band top and 2.24 eV below the conduction-band bottom. (+1/0) lies 3.23 eV above the valence-band top and 0.52 eV below the conduction-band bottom. (0/−1) lies 3.73 eV above the valence-band top and 0.02 eV below the conduction-band bottom.", "Counting from the valence-band top, the study from r²SCAN+rVV10's energies, in HSE06's gap of 2.9 eV, has (+3/+2) at 0.64 eV; (+2/+1) at 1.30 eV; (+1/0) at 2.78 eV; (0/−1) at 2.92 eV. That puts (+3/+2) 2.30 eV, (+2/+1) 1.64 eV, (+1/0) 0.16 eV and (0/−1) 0.03 eV below HSE06's conduction-band bottom.", "At a charge of +3, it has 4 Se at 2.40 Å, where Mg had 4 Se at 2.54 Å. At a charge of +2, with one unpaired electron and 79% of the atoms' spin on one Ta, it has 4 Se at 2.46 Å, where Mg had 4 Se at 2.54 Å. At a charge of +1, with two unpaired electrons and 78% of the atoms' spin on one Ta, it has 4 Se at 2.54 Å, where Mg had 4 Se at 2.54 Å. At a charge of 0, with three unpaired electrons and 73% of the atoms' spin on one Ta, it has 4 Se at 2.59 Å, where Mg had 4 Se at 2.54 Å. At a charge of −1, with two unpaired electrons and 77% of the atoms' spin on one Ta, it has 4 Se at 2.55 to 2.68 Å and 1 Zn at 2.69 Å, where Mg had 4 Se at 2.54 Å, and lies 0.4 Å off the site, and one Zn atom has moved 1.4 Å towards the defect's site.", "The defect's own relaxation in DD-RSH-CAM gained 0.00 eV at +3, 0.00 eV at +2, 0.00 eV at +1, 0.01 eV at 0, 0.03 eV at −1, 0.02 eV at −2 and 0.03 eV at −3.", "At a charge of +2 the defect can capture an electron from the conduction-band bottom, which frees 2.24 eV. The atoms then move, by 2.5 amu^½ Å in mass-weighted distance, and give 0.38 eV to phonons, so the emission peaks at 1.86 eV. Of that relaxation, 0.11 eV is the correction for the cell's size, mostly for the ions' polarisation beyond it. The motion and its forces are only those within the cell. By the forces that set off that motion, the phonons' mean energy is 28 meV, and so the Huang–Rhys factor is 14. That makes the band 0.24 eV wide at half its height in the cold, and 0.34 eV at 300 K. The two states' parabolas cross 2.3 eV up, which is the classical barrier to capture without light. Any error in DD-RSH-CAM's gap passes into these energies. Stiff modes rule the phonons' mean energy, so the Huang–Rhys factor is a lower bound. This isn't the light of a transition within Ta's own d or f shells, which wasn't calculated. This hybrid's light, as it's calculated here, wasn't checked against measurement.", "Where Ta has a partly filled d or f shell, its levels are less sure, since its starting structures and spins come from semilocal functionals, and a hybrid too can misplace such a shell.", "The level (0/−1) lies so near the conduction-band bottom that the charge −1 may not be stable."]}, "run_times": ["HSE06 single point, with a search for lower states, in our DFT code, 2 runs (48 atoms): 129 to 253 s each on 8 vCPUs (AMD EPYC, Intel Xeon).", "HSE06 relaxation, with a search for lower states, in our DFT code, 11 runs (48 atoms): 86 to 2,089 s each on 8 vCPUs (AMD EPYC, Intel Xeon).", "HSE06 band edges of the host in our DFT code (4 atoms): 5 s on 16 vCPUs (AMD EPYC).", "HSE06 relaxation of the host's own cell in our DFT code (4 atoms): 27 s on 8 vCPUs (Intel Xeon).", "HSE06 band edges of the host in our DFT code (4 atoms): 19 s on 8 vCPUs (Intel Xeon).", "DD-RSH-CAM single point, with a search for lower states, in our DFT code, 2 runs (48 atoms): 221 to 294 s each on 8 vCPUs (AMD EPYC).", "DD-RSH-CAM relaxation, with a search for lower states, in our DFT code, 10 runs (48 atoms): 173 to 1,258 s each on 8 vCPUs (AMD EPYC, Intel Xeon).", "DD-RSH-CAM band edges of the host in our DFT code (4 atoms): 6 s on 16 vCPUs (AMD EPYC).", "DD-RSH-CAM relaxation of the host's own cell in our DFT code (4 atoms): 16 s on 8 vCPUs (Intel Xeon).", "DD-RSH-CAM band edges of the host in our DFT code (4 atoms): 14 s on 8 vCPUs (Intel Xeon).", "HSE06 single point of a reference in our DFT code, 2 runs (1 to 2 atoms): 13 to 17 s each on 8 vCPUs (AMD EPYC).", "r²SCAN+rVV10 single point, with a search for lower states, in our DFT code, 6 runs (48 atoms): 41 to 275 s each on 8 vCPUs (AMD EPYC, Intel Xeon).", "r²SCAN+rVV10 single point of a reference in our DFT code, 2 runs (1 to 2 atoms): 5 to 7 s each on 8 vCPUs (Intel Xeon).", "G₀W₀ of the host in our DFT code (4 atoms): 22 s on 16 vCPUs (Intel Xeon).", "G₀W₀ of a doped supercell in our DFT code (48 atoms): 48 s on 16 vCPUs (AMD EPYC)."]}